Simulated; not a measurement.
{"material": "amorphous Sc₀.₆Ga₀.₄O₁.₅ on 4H-SiC", "family": "amorphous insulators on GaN and silicon carbide", "design": {"channel": "4H-SiC", "host": "Sc", "guest": "Ga", "share": 0.4, "nitrogen": 0}, "what": "one periodic stack of amorphous Sc₀.₆Ga₀.₄O₁.₅ and 4H-SiC(0001), with two interfaces", "formula": "Ga17Sc25C120H24O75Si120", "method": "Quenched from the melt with the learned potential PET-MAD, and partly relaxed in r²SCAN with the channel's inner planes held. The barriers use this stack's line-up, HSE06 edges for the channel, and dielectric-dependent PBE0 edges for the vibrating glass. The channel is two mirrored halves, whose backs are capped with hydrogen and face each other across a gap.", "check_against_measurements": {"summary": "Barriers for holes were compared with 18 photoemission values from three groups, mostly of simple oxides on GaN. A change of insulator within one group's values was 0.63 eV off, against 1.03 eV for predicting no change, but among the metal oxides alone it was hardly better than predicting no change. Barriers for electrons failed the same check (1.6 eV off, no better than no change), and oxynitrides, the interface's own dipole and the other properties are unchecked.", "properties": {"barrier for holes": {"bar": "missed, with an error in a change of 0.63 eV, where 0.5 was allowed and predicting no change gives 1.03", "least_change_taken_as_resolved": "0.65 eV"}}, "failed": {"barrier for electrons": "an error in a change of 1.63 eV, against a bar of 0.50 and 1.60 for predicting no change"}}, "known_limit": "Against 12 measured cases on GaN and SiC, ten of this method's conduction edges were within about 0.8 eV, as often high as low. MgO's was about 3 eV too low, and that of an oxide of Al and Ti 1.5 eV too high. So a change in the barrier for electrons between insulators was no better than predicting none.", "caveats": ["By our own rule, a cell is partly crystallised if its cations' strongest Bragg peak is over half a perfect crystal's. Glassy ones have 0.15 to 0.4 of it, and some lie between.", "The hybrid's gaps of these glasses can miss those of real films by about 2 eV either way. Silica's is 9.9 eV against a measured 8.9 (Afanas'ev and Stesmans, 2000), and MgO's barriers on GaN are 2.3 eV for holes and 0.1 for electrons, against a measured 1.2 and 2.8 (Supardan and colleagues, 2019)."], "quench_ps": 13.8, "partly_crystallised": false, "strongest_bragg_peak_of_the_cations": 0.243, "barriers_ev": {"electrons": -0.159, "holes": 2.453}, "r2scan_gap_at_one_k_point_ev": 2.271, "largest_force_left_ev_angstrom": 0.058, "structure_from_learned_potential": {"lattice_angstrom": [[9.228, 5.328, 0.0], [-9.228, 5.328, 0.0], [0.0, 0.0, 45.174]], "sites_fractional": [["Si", 0.9979, 0.5006, 0.608], ["Si", 0.1646, 0.8324, 0.607], ["Si", 0.9965, 0.9988, 0.6068], ["Si", 0.1656, 0.3334, 0.6066], ["Si", 0.335, 0.6708, 0.608], ["Si", 0.331, 0.1687, 0.6069], ["Si", 0.4953, 0.5004, 0.6067], ["Si", 0.666, 0.8353, 0.6083], ["Si", 0.5003, 0.0025, 0.6055], ["Si", 0.6648, 0.3355, 0.6064], ["Si", 0.8324, 0.6673, 0.6072], ["Si", 0.8322, 0.1689, 0.606], ["C", 0.1655, 0.6665, 0.5937], ["C", 0.3307, 0.0008, 0.5931], ["C", 0.1636, 0.1657, 0.5927], ["C", 0.3308, 0.5012, 0.593], ["C", 0.5013, 0.8353, 0.5928], ["C", 0.4978, 0.3345, 0.5929], ["C", 0.6651, 0.6673, 0.5937], ["C", 0.8316, 0.0007, 0.5931], ["C", 0.667, 0.1702, 0.5922], ["C", 0.8328, 0.5018, 0.5929], ["C", 0.9982, 0.8335, 0.593], ["C", 0.9999, 0.3355, 0.5931], ["Si", 0.1664, 0.6664, 0.5515], ["Si", 0.3324, 1.0, 0.5511], ["Si", 0.1659, 0.1663, 0.551], ["Si", 0.3328, 0.5003, 0.5512], ["Si", 0.5004, 0.8334, 0.5512], ["Si", 0.4995, 0.3336, 0.551], ["Si", 0.6663, 0.6667, 0.5514], ["Si", 0.8327, 0.9999, 0.5512], ["Si", 0.6669, 0.1675, 0.5507], ["Si", 0.8334, 0.5005, 0.5511], ["Si", 0.9996, 0.8332, 0.5511], ["Si", 0.0002, 0.3341, 0.5511], ["C", 0.1667, 0.5, 0.5371], ["C", 0.3333, 0.8333, 0.5371], ["C", 0.1667, 1.0, 0.5371], ["C", 0.3333, 0.3333, 0.5371], ["C", 0.5, 0.6667, 0.5371], ["C", 0.5, 0.1667, 0.5371], ["C", 0.6667, 0.5, 0.5371], ["C", 0.8333, 0.8333, 0.5371], ["C", 0.6667, 1.0, 0.5371], ["C", 0.8333, 0.3333, 0.5371], ["C", 0.0, 0.6667, 0.5371], ["C", 0.0, 0.1667, 0.5371], ["Si", 0.1667, 0.5, 0.4952], ["Si", 0.3333, 0.8333, 0.4952], ["Si", 0.1667, 1.0, 0.4952], ["Si", 0.3333, 0.3333, 0.4952], ["Si", 0.5, 0.6667, 0.4952], ["Si", 0.5, 0.1667, 0.4952], ["Si", 0.6667, 0.5, 0.4952], ["Si", 0.8333, 0.8333, 0.4952], ["Si", 0.6667, 1.0, 0.4952], ["Si", 0.8333, 0.3333, 0.4952], ["Si", 0.0, 0.6667, 0.4952], ["Si", 0.0, 0.1667, 0.4952], ["C", 0.1667, 0.6667, 0.4812], ["C", 0.3333, 0.0, 0.4812], ["C", 0.1667, 0.1667, 0.4812], ["C", 0.3333, 0.5, 0.4812], ["C", 0.5, 0.8333, 0.4812], ["C", 0.5, 0.3333, 0.4812], ["C", 0.6667, 0.6667, 0.4812], ["C", 0.8333, 0.0, 0.4812], ["C", 0.6667, 0.1667, 0.4812], ["C", 0.8333, 0.5, 0.4812], ["C", 0.0, 0.8333, 0.4812], ["C", 0.0, 0.3333, 0.4812], ["Si", 0.1667, 0.6667, 0.4394], ["Si", 0.3333, 0.0, 0.4394], ["Si", 0.1667, 0.1667, 0.4394], ["Si", 0.3333, 0.5, 0.4394], ["Si", 0.5, 0.8333, 0.4394], ["Si", 0.5, 0.3333, 0.4394], ["Si", 0.6667, 0.6667, 0.4394], ["Si", 0.8333, 0.0, 0.4394], ["Si", 0.6667, 0.1667, 0.4394], ["Si", 0.8333, 0.5, 0.4394], ["Si", 0.0, 0.8333, 0.4394], ["Si", 0.0, 0.3333, 0.4394], ["C", 1.0, 0.5, 0.4256], ["C", 0.1667, 0.8333, 0.4256], ["C", 0.0, 0.0, 0.4256], ["C", 0.1667, 0.3333, 0.4256], ["C", 0.3333, 0.6667, 0.4256], ["C", 0.3333, 0.1667, 0.4256], ["C", 0.5, 0.5, 0.4256], ["C", 0.6667, 0.8333, 0.4256], ["C", 0.5, 1.0, 0.4256], ["C", 0.6667, 0.3333, 0.4256], ["C", 0.8333, 0.6667, 0.4256], ["C", 0.8333, 0.1667, 0.4256], ["Si", 1.0, 0.5, 0.3837], ["Si", 0.1667, 0.8333, 0.3837], ["Si", 0.0, 0.0, 0.3837], ["Si", 0.1667, 0.3333, 0.3837], ["Si", 0.3333, 0.6667, 0.3837], ["Si", 0.3333, 0.1667, 0.3837], ["Si", 0.5, 0.5, 0.3837], ["Si", 0.6667, 0.8333, 0.3837], ["Si", 0.5, 1.0, 0.3837], ["Si", 0.6667, 0.3333, 0.3837], ["Si", 0.8333, 0.6667, 0.3837], ["Si", 0.8333, 0.1667, 0.3837], ["C", 0.1667, 0.6667, 0.3697], ["C", 0.3333, 0.0, 0.3697], ["C", 0.1667, 0.1667, 0.3697], ["C", 0.3333, 0.5, 0.3697], ["C", 0.5, 0.8333, 0.3697], ["C", 0.5, 0.3333, 0.3697], ["C", 0.6667, 0.6667, 0.3697], ["C", 0.8333, 0.0, 0.3697], ["C", 0.6667, 0.1667, 0.3697], ["C", 0.8333, 0.5, 0.3697], ["C", 0.0, 0.8333, 0.3697], ["C", 0.0, 0.3333, 0.3697], ["H", 0.1667, 0.6667, 0.346], ["H", 0.3333, 0.0, 0.346], ["H", 0.1667, 0.1667, 0.346], ["H", 0.3333, 0.5, 0.346], ["H", 0.5, 0.8333, 0.346], ["H", 0.5, 0.3333, 0.346], ["H", 0.6667, 0.6667, 0.346], ["H", 0.8333, 0.0, 0.346], ["H", 0.6667, 0.1667, 0.346], ["H", 0.8333, 0.5, 0.346], ["H", 0.0, 0.8333, 0.346], ["H", 0.0, 0.3333, 0.346], ["Si", 0.0002, 0.5008, 0.9997], ["Si", 0.1705, 0.8347, 0.9983], ["Si", 0.9955, 0.994, 0.9995], ["Si", 0.1672, 0.3357, 0.0015], ["Si", 0.3364, 0.6698, 0.9992], ["Si", 0.3301, 0.1656, 0.0007], ["Si", 0.5011, 0.4978, 0.9987], ["Si", 0.6663, 0.8301, 0.999], ["Si", 0.5044, 0.0037, 0.0002], ["Si", 0.6628, 0.3298, 0.0009], ["Si", 0.8343, 0.6641, 0.9991], ["Si", 0.834, 0.1674, 0.9992], ["C", 0.1682, 0.6674, 0.0133], ["C", 0.3347, 0.0007, 0.0136], ["C", 0.1622, 0.1638, 0.0136], ["C", 0.3364, 0.5025, 0.0135], ["C", 0.5024, 0.8344, 0.0132], ["C", 0.4975, 0.3317, 0.0143], ["C", 0.668, 0.6651, 0.0131], ["C", 0.8316, 0.9981, 0.0129], ["C", 0.669, 0.1675, 0.0146], ["C", 0.8321, 0.4983, 0.0132], ["C", 0.001, 0.831, 0.013], ["C", 0.9995, 0.3342, 0.0139], ["Si", 0.1671, 0.667, 0.0553], ["Si", 0.3335, 1.0, 0.0555], ["Si", 0.1655, 0.1658, 0.0557], ["Si", 0.3343, 0.5009, 0.0555], ["Si", 0.5005, 0.8334, 0.0554], ["Si", 0.4995, 0.3331, 0.0558], ["Si", 0.6669, 0.6664, 0.0553], ["Si", 0.8328, 0.9995, 0.0553], ["Si", 0.6671, 0.1668, 0.0559], ["Si", 0.8332, 0.5, 0.0555], ["Si", 0.0002, 0.8328, 0.0552], ["Si", 0.9996, 0.3336, 0.0557], ["C", 0.1667, 0.5, 0.0696], ["C", 0.3333, 0.8333, 0.0696], ["C", 0.1667, 1.0, 0.0696], ["C", 0.3333, 0.3333, 0.0696], ["C", 0.5, 0.6667, 0.0696], ["C", 0.5, 0.1667, 0.0696], ["C", 0.6667, 0.5, 0.0696], ["C", 0.8333, 0.8333, 0.0696], ["C", 0.6667, 1.0, 0.0696], ["C", 0.8333, 0.3333, 0.0696], ["C", 0.0, 0.6667, 0.0696], ["C", 0.0, 0.1667, 0.0696], ["Si", 0.1667, 0.5, 0.1115], ["Si", 0.3333, 0.8333, 0.1115], ["Si", 0.1667, 1.0, 0.1115], ["Si", 0.3333, 0.3333, 0.1115], ["Si", 0.5, 0.6667, 0.1115], ["Si", 0.5, 0.1667, 0.1115], ["Si", 0.6667, 0.5, 0.1115], ["Si", 0.8333, 0.8333, 0.1115], ["Si", 0.6667, 1.0, 0.1115], ["Si", 0.8333, 0.3333, 0.1115], ["Si", 0.0, 0.6667, 0.1115], ["Si", 0.0, 0.1667, 0.1115], ["C", 0.1667, 0.6667, 0.1254], ["C", 0.3333, 0.0, 0.1254], ["C", 0.1667, 0.1667, 0.1254], ["C", 0.3333, 0.5, 0.1254], ["C", 0.5, 0.8333, 0.1254], ["C", 0.5, 0.3333, 0.1254], ["C", 0.6667, 0.6667, 0.1254], ["C", 0.8333, 0.0, 0.1254], ["C", 0.6667, 0.1667, 0.1254], ["C", 0.8333, 0.5, 0.1254], ["C", 0.0, 0.8333, 0.1254], ["C", 0.0, 0.3333, 0.1254], ["Si", 0.1667, 0.6667, 0.1672], ["Si", 0.3333, 0.0, 0.1672], ["Si", 0.1667, 0.1667, 0.1672], ["Si", 0.3333, 0.5, 0.1672], ["Si", 0.5, 0.8333, 0.1672], ["Si", 0.5, 0.3333, 0.1672], ["Si", 0.6667, 0.6667, 0.1672], ["Si", 0.8333, 0.0, 0.1672], ["Si", 0.6667, 0.1667, 0.1672], ["Si", 0.8333, 0.5, 0.1672], ["Si", 0.0, 0.8333, 0.1672], ["Si", 0.0, 0.3333, 0.1672], ["C", 1.0, 0.5, 0.181], ["C", 0.1667, 0.8333, 0.181], ["C", 0.0, 0.0, 0.181], ["C", 0.1667, 0.3333, 0.181], ["C", 0.3333, 0.6667, 0.181], ["C", 0.3333, 0.1667, 0.181], ["C", 0.5, 0.5, 0.181], ["C", 0.6667, 0.8333, 0.181], ["C", 0.5, 1.0, 0.181], ["C", 0.6667, 0.3333, 0.181], ["C", 0.8333, 0.6667, 0.181], ["C", 0.8333, 0.1667, 0.181], ["Si", 1.0, 0.5, 0.2229], ["Si", 0.1667, 0.8333, 0.2229], ["Si", 0.0, 0.0, 0.2229], ["Si", 0.1667, 0.3333, 0.2229], ["Si", 0.3333, 0.6667, 0.2229], ["Si", 0.3333, 0.1667, 0.2229], ["Si", 0.5, 0.5, 0.2229], ["Si", 0.6667, 0.8333, 0.2229], ["Si", 0.5, 1.0, 0.2229], ["Si", 0.6667, 0.3333, 0.2229], ["Si", 0.8333, 0.6667, 0.2229], ["Si", 0.8333, 0.1667, 0.2229], ["C", 0.1667, 0.6667, 0.2369], ["C", 0.3333, 0.0, 0.2369], ["C", 0.1667, 0.1667, 0.2369], ["C", 0.3333, 0.5, 0.2369], ["C", 0.5, 0.8333, 0.2369], ["C", 0.5, 0.3333, 0.2369], ["C", 0.6667, 0.6667, 0.2369], ["C", 0.8333, 0.0, 0.2369], ["C", 0.6667, 0.1667, 0.2369], ["C", 0.8333, 0.5, 0.2369], ["C", 0.0, 0.8333, 0.2369], ["C", 0.0, 0.3333, 0.2369], ["H", 0.1667, 0.6667, 0.2606], ["H", 0.3333, 0.0, 0.2606], ["H", 0.1667, 0.1667, 0.2606], ["H", 0.3333, 0.5, 0.2606], ["H", 0.5, 0.8333, 0.2606], ["H", 0.5, 0.3333, 0.2606], ["H", 0.6667, 0.6667, 0.2606], ["H", 0.8333, 0.0, 0.2606], ["H", 0.6667, 0.1667, 0.2606], ["H", 0.8333, 0.5, 0.2606], ["H", 0.0, 0.8333, 0.2606], ["H", 0.0, 0.3333, 0.2606], ["Sc", 0.4779, 0.3808, 0.7368], ["O", 0.5082, 0.0199, 0.6406], ["O", 0.0924, 0.3206, 0.9108], ["Ga", 0.0723, 0.9143, 0.8931], ["O", 0.7119, 0.8776, 0.8501], ["Sc", 0.7829, 0.7602, 0.8613], ["O", 0.6682, 0.3448, 0.6427], ["O", 0.2444, 0.917, 0.8925], ["Ga", 0.9664, 0.1666, 0.887], ["O", 0.3253, 0.8016, 0.7621], ["O", 0.5059, 0.4881, 0.9627], ["O", 0.3245, 0.1545, 0.8506], ["Ga", 0.5197, 0.7147, 0.9315], ["O", 0.4862, 0.8531, 0.9125], ["Ga", 0.1434, 0.4731, 0.7091], ["O", 0.0046, 0.5077, 0.9632], ["Ga", 0.1331, 0.0907, 0.8382], ["O", 0.1655, 0.1312, 0.7996], ["Sc", 0.7993, 0.3631, 0.8738], ["O", 0.9975, 0.0296, 0.9075], ["Sc", 0.1357, 0.2868, 0.7744], ["O", 0.4374, 0.7342, 0.8106], ["O", 0.7866, 0.1575, 0.8877], ["O", 0.3508, 0.6831, 0.6433], ["O", 0.1536, 0.8273, 0.6435], ["O", 0.3439, 0.6786, 0.9625], ["O", 0.4734, 0.1859, 0.7453], ["Sc", 0.0011, 0.6619, 0.6723], ["O", 0.9452, 0.5403, 0.8504], ["O", 0.4847, 0.4952, 0.6434], ["O", 0.3136, 0.2589, 0.9102], ["O", 0.0044, 0.8462, 0.6929], ["O", 0.1641, 0.3209, 0.6431], ["Sc", 0.6955, 0.1968, 0.9376], ["Ga", 0.662, 0.5558, 0.7863], ["Ga", 0.6069, 0.2081, 0.775], ["O", 0.0058, 0.9061, 0.8543], ["O", 0.6267, 0.0399, 0.7604], ["O", 0.6688, 0.8149, 0.962], ["Ga", 0.3604, 0.564, 0.8314], ["O", 0.814, 0.4845, 0.693], ["Sc", 0.4577, 0.9727, 0.7348], ["O", 0.4525, 0.4714, 0.8492], ["O", 0.3397, 0.9787, 0.697], ["O", 0.4744, 0.3636, 0.6938], ["Sc", 0.0492, 0.0388, 0.7256], ["Sc", 0.2844, 0.3982, 0.8845], ["O", 0.4207, 0.0729, 0.7956], ["Ga", 0.2919, 0.1098, 0.7726], ["Sc", 0.6517, 0.5011, 0.6712], ["Sc", 0.9905, 0.1653, 0.6691], ["O", 0.5065, 0.5591, 0.7684], ["O", 0.1532, 0.953, 0.7504], ["Ga", 0.4223, 0.0913, 0.8759], ["Ga", 0.4872, 0.3242, 0.8357], ["O", 0.8351, 0.6689, 0.6442], ["O", 0.798, 0.3044, 0.7583], ["Ga", 0.5021, 0.9859, 0.6783], ["Sc", 0.4798, 0.3174, 0.9383], ["O", 0.0944, 0.2236, 0.8561], ["Ga", 0.8267, 0.8406, 0.6732], ["Sc", 0.8631, 0.4869, 0.7384], ["O", 0.3178, 0.1714, 0.9641], ["Sc", 0.1381, 0.7629, 0.7461], ["Sc", 0.2022, 0.0015, 0.6711], ["Sc", 0.1776, 0.5066, 0.9369], ["O", 0.7942, 0.659, 0.817], ["O", 0.4883, 0.8389, 0.7026], ["Sc", 0.3565, 0.6175, 0.7713], ["O", 0.5989, 0.2867, 0.8616], ["O", 0.3689, 0.5466, 0.9159], ["O", 0.9858, 0.9834, 0.9626], ["O", 0.8418, 0.6652, 0.9619], ["O", 0.3231, 0.175, 0.6432], ["O", 0.5789, 0.3589, 0.7996], ["Ga", 0.3186, 0.3386, 0.6696], ["O", 0.6989, 0.5059, 0.7492], ["O", 0.3081, 0.4933, 0.6917], ["O", 0.1644, 0.1622, 0.6905], ["O", 0.2534, 0.5659, 0.8628], ["O", 0.4971, 0.1321, 0.9148], ["O", 0.6671, 0.6788, 0.6896], ["O", 0.6721, 0.8339, 0.6447], ["O", 0.9286, 0.7456, 0.9097], ["O", 0.0843, 0.6184, 0.7116], ["O", 0.1068, 0.6211, 0.9116], ["O", 0.965, 0.3088, 0.6984], ["Sc", 0.6159, 0.9427, 0.8773], ["O", 0.8677, 0.004, 0.6989], ["Ga", 0.9381, 0.5933, 0.9331], ["Sc", 0.8005, 0.135, 0.7321], ["O", 0.6468, 0.3174, 0.9645], ["O", 0.9848, 0.6288, 0.7738], ["O", 0.5161, 0.0153, 0.9641], ["O", 0.7972, 0.4146, 0.9149], ["O", 0.9851, 0.4986, 0.6445], ["Sc", 0.1425, 0.1768, 0.9394], ["Ga", 0.833, 0.8174, 0.9382], ["Ga", 0.9711, 0.6527, 0.8148], ["O", 0.1854, 0.8423, 0.9623], ["O", 0.4712, 0.9698, 0.8539], ["O", 0.2675, 0.2494, 0.7496], ["O", 0.2429, 0.4547, 0.8017], ["O", 0.1664, 0.3417, 0.9654], ["O", 0.6927, 0.7662, 0.907], ["Sc", 0.4833, 0.6859, 0.675], ["O", 0.178, 0.4675, 0.7485], ["O", 0.1662, 0.773, 0.8263], ["Sc", 0.7977, 0.3074, 0.6708], ["O", 0.84, 0.1784, 0.6425], ["Sc", 0.354, 0.9099, 0.9341], ["Sc", 0.3744, 0.8828, 0.8132], ["Sc", 0.1538, 0.6753, 0.8689], ["O", 0.6608, 0.1385, 0.6983], ["O", 0.8296, 0.1716, 0.9631], ["O", 0.9878, 0.9933, 0.6436], ["O", 0.9651, 0.1292, 0.7521]]}, "structure_after_r2scan": {"lattice_angstrom": [[9.228, 5.328, 0.0], [-9.228, 5.328, 0.0], [0.0, 0.0, 45.174]], "sites_fractional": [["Si", 0.9993, 0.501, 0.6077], ["Si", 0.1658, 0.8326, 0.6067], ["Si", 0.9975, 0.9989, 0.6065], ["Si", 0.1671, 0.3338, 0.6065], ["Si", 0.336, 0.6707, 0.6078], ["Si", 0.3324, 0.169, 0.6066], ["Si", 0.4967, 0.5006, 0.6066], ["Si", 0.6671, 0.8355, 0.608], ["Si", 0.5008, 0.0022, 0.6055], ["Si", 0.6658, 0.3353, 0.6064], ["Si", 0.8337, 0.6676, 0.607], ["Si", 0.8334, 0.1686, 0.6059], ["C", 0.1668, 0.6669, 0.5937], ["C", 0.3317, 0.0009, 0.5931], ["C", 0.1648, 0.166, 0.5927], ["C", 0.3321, 0.5014, 0.593], ["C", 0.5019, 0.8354, 0.5928], ["C", 0.499, 0.3348, 0.5929], ["C", 0.6662, 0.6674, 0.5938], ["C", 0.8325, 0.0008, 0.593], ["C", 0.6677, 0.1697, 0.5924], ["C", 0.8337, 0.5017, 0.593], ["C", 0.9992, 0.8335, 0.593], ["C", 0.0011, 0.3357, 0.5932], ["Si", 0.1666, 0.6664, 0.5515], ["Si", 0.3326, 0.9999, 0.5511], ["Si", 0.1661, 0.1662, 0.551], ["Si", 0.333, 0.5002, 0.5512], ["Si", 0.5006, 0.8335, 0.5512], ["Si", 0.4998, 0.3335, 0.551], ["Si", 0.6665, 0.6667, 0.5514], ["Si", 0.8328, 0.9999, 0.5511], ["Si", 0.6671, 0.1674, 0.5508], ["Si", 0.8336, 0.5005, 0.5511], ["Si", 0.9997, 0.8332, 0.5511], ["Si", 0.0005, 0.3341, 0.5511], ["C", 0.1667, 0.5, 0.5371], ["C", 0.3333, 0.8333, 0.5371], ["C", 0.1667, 1.0, 0.5371], ["C", 0.3333, 0.3333, 0.5371], ["C", 0.5, 0.6667, 0.5371], ["C", 0.5, 0.1667, 0.5371], ["C", 0.6667, 0.5, 0.5371], ["C", 0.8333, 0.8333, 0.5371], ["C", 0.6667, 1.0, 0.5371], ["C", 0.8333, 0.3333, 0.5371], ["C", 0.0, 0.6667, 0.5371], ["C", 0.0, 0.1667, 0.5371], ["Si", 0.1667, 0.5, 0.4952], ["Si", 0.3333, 0.8333, 0.4952], ["Si", 0.1667, 1.0, 0.4952], ["Si", 0.3333, 0.3333, 0.4952], ["Si", 0.5, 0.6667, 0.4952], ["Si", 0.5, 0.1667, 0.4952], ["Si", 0.6667, 0.5, 0.4952], ["Si", 0.8333, 0.8333, 0.4952], ["Si", 0.6667, 1.0, 0.4952], ["Si", 0.8333, 0.3333, 0.4952], ["Si", 0.0, 0.6667, 0.4952], ["Si", 0.0, 0.1667, 0.4952], ["C", 0.1667, 0.6667, 0.4812], ["C", 0.3333, 0.0, 0.4812], ["C", 0.1667, 0.1667, 0.4812], ["C", 0.3333, 0.5, 0.4812], ["C", 0.5, 0.8333, 0.4812], ["C", 0.5, 0.3333, 0.4812], ["C", 0.6667, 0.6667, 0.4812], ["C", 0.8333, 0.0, 0.4812], ["C", 0.6667, 0.1667, 0.4812], ["C", 0.8333, 0.5, 0.4812], ["C", 0.0, 0.8333, 0.4812], ["C", 0.0, 0.3333, 0.4812], ["Si", 0.1667, 0.6667, 0.4394], ["Si", 0.3333, 0.0, 0.4394], ["Si", 0.1667, 0.1667, 0.4394], ["Si", 0.3333, 0.5, 0.4394], ["Si", 0.5, 0.8333, 0.4394], ["Si", 0.5, 0.3333, 0.4394], ["Si", 0.6667, 0.6667, 0.4394], ["Si", 0.8333, 0.0, 0.4394], ["Si", 0.6667, 0.1667, 0.4394], ["Si", 0.8333, 0.5, 0.4394], ["Si", 0.0, 0.8333, 0.4394], ["Si", 0.0, 0.3333, 0.4394], ["C", 1.0, 0.5, 0.4256], ["C", 0.1667, 0.8333, 0.4256], ["C", 0.0, 0.0, 0.4256], ["C", 0.1667, 0.3333, 0.4256], ["C", 0.3333, 0.6667, 0.4256], ["C", 0.3333, 0.1667, 0.4256], ["C", 0.5, 0.5, 0.4256], ["C", 0.6667, 0.8333, 0.4256], ["C", 0.5, 1.0, 0.4256], ["C", 0.6667, 0.3333, 0.4256], ["C", 0.8333, 0.6667, 0.4256], ["C", 0.8333, 0.1667, 0.4256], ["Si", 1.0, 0.5, 0.3837], ["Si", 0.1667, 0.8333, 0.3837], ["Si", 0.0, 0.0, 0.3837], ["Si", 0.1667, 0.3333, 0.3837], ["Si", 0.3333, 0.6667, 0.3837], ["Si", 0.3333, 0.1667, 0.3837], ["Si", 0.5, 0.5, 0.3837], ["Si", 0.6667, 0.8333, 0.3837], ["Si", 0.5, 1.0, 0.3837], ["Si", 0.6667, 0.3333, 0.3837], ["Si", 0.8333, 0.6667, 0.3837], ["Si", 0.8333, 0.1667, 0.3837], ["C", 0.1667, 0.6667, 0.3697], ["C", 0.3333, 0.0, 0.3697], ["C", 0.1667, 0.1667, 0.3697], ["C", 0.3333, 0.5, 0.3697], ["C", 0.5, 0.8333, 0.3697], ["C", 0.5, 0.3333, 0.3697], ["C", 0.6667, 0.6667, 0.3697], ["C", 0.8333, 0.0, 0.3697], ["C", 0.6667, 0.1667, 0.3697], ["C", 0.8333, 0.5, 0.3697], ["C", 0.0, 0.8333, 0.3697], ["C", 0.0, 0.3333, 0.3697], ["H", 0.1667, 0.6667, 0.346], ["H", 0.3333, 0.0, 0.346], ["H", 0.1667, 0.1667, 0.346], ["H", 0.3333, 0.5, 0.346], ["H", 0.5, 0.8333, 0.346], ["H", 0.5, 0.3333, 0.346], ["H", 0.6667, 0.6667, 0.346], ["H", 0.8333, 0.0, 0.346], ["H", 0.6667, 0.1667, 0.346], ["H", 0.8333, 0.5, 0.346], ["H", 0.0, 0.8333, 0.346], ["H", 0.0, 0.3333, 0.346], ["Si", 0.9999, 0.4995, 0.9999], ["Si", 0.17, 0.8332, 0.9984], ["Si", 0.995, 0.9928, 0.9998], ["Si", 0.1667, 0.3342, 0.0016], ["Si", 0.3353, 0.6679, 0.9994], ["Si", 0.33, 0.1642, 0.0009], ["Si", 0.501, 0.4967, 0.9989], ["Si", 0.6659, 0.8287, 0.9992], ["Si", 0.5037, 0.0021, 0.0005], ["Si", 0.6627, 0.3284, 0.0011], ["Si", 0.8342, 0.6632, 0.9992], ["Si", 0.8336, 0.1658, 0.9995], ["C", 0.1675, 0.6661, 0.0133], ["C", 0.3343, 0.9994, 0.0136], ["C", 0.1622, 0.1628, 0.0137], ["C", 0.336, 0.501, 0.0135], ["C", 0.5017, 0.8329, 0.0132], ["C", 0.4975, 0.3306, 0.0143], ["C", 0.6678, 0.6641, 0.0131], ["C", 0.8312, 0.9969, 0.0131], ["C", 0.6686, 0.1662, 0.0147], ["C", 0.8319, 0.4973, 0.0132], ["C", 0.0008, 0.83, 0.0131], ["C", 0.9993, 0.333, 0.014], ["Si", 0.167, 0.6667, 0.0553], ["Si", 0.3334, 0.9997, 0.0555], ["Si", 0.1653, 0.1655, 0.0557], ["Si", 0.3342, 0.5006, 0.0555], ["Si", 0.5004, 0.8331, 0.0554], ["Si", 0.4994, 0.3329, 0.0559], ["Si", 0.6669, 0.6661, 0.0553], ["Si", 0.8326, 0.9993, 0.0553], ["Si", 0.667, 0.1665, 0.056], ["Si", 0.8331, 0.4997, 0.0555], ["Si", 0.0002, 0.8326, 0.0553], ["Si", 0.9995, 0.3334, 0.0557], ["C", 0.1667, 0.5, 0.0696], ["C", 0.3333, 0.8333, 0.0696], ["C", 0.1667, 1.0, 0.0696], ["C", 0.3333, 0.3333, 0.0696], ["C", 0.5, 0.6667, 0.0696], ["C", 0.5, 0.1667, 0.0696], ["C", 0.6667, 0.5, 0.0696], ["C", 0.8333, 0.8333, 0.0696], ["C", 0.6667, 1.0, 0.0696], ["C", 0.8333, 0.3333, 0.0696], ["C", 0.0, 0.6667, 0.0696], ["C", 0.0, 0.1667, 0.0696], ["Si", 0.1667, 0.5, 0.1115], ["Si", 0.3333, 0.8333, 0.1115], ["Si", 0.1667, 1.0, 0.1115], ["Si", 0.3333, 0.3333, 0.1115], ["Si", 0.5, 0.6667, 0.1115], ["Si", 0.5, 0.1667, 0.1115], ["Si", 0.6667, 0.5, 0.1115], ["Si", 0.8333, 0.8333, 0.1115], ["Si", 0.6667, 1.0, 0.1115], ["Si", 0.8333, 0.3333, 0.1115], ["Si", 0.0, 0.6667, 0.1115], ["Si", 0.0, 0.1667, 0.1115], ["C", 0.1667, 0.6667, 0.1254], ["C", 0.3333, 0.0, 0.1254], ["C", 0.1667, 0.1667, 0.1254], ["C", 0.3333, 0.5, 0.1254], ["C", 0.5, 0.8333, 0.1254], ["C", 0.5, 0.3333, 0.1254], ["C", 0.6667, 0.6667, 0.1254], ["C", 0.8333, 0.0, 0.1254], ["C", 0.6667, 0.1667, 0.1254], ["C", 0.8333, 0.5, 0.1254], ["C", 0.0, 0.8333, 0.1254], ["C", 0.0, 0.3333, 0.1254], ["Si", 0.1667, 0.6667, 0.1672], ["Si", 0.3333, 0.0, 0.1672], ["Si", 0.1667, 0.1667, 0.1672], ["Si", 0.3333, 0.5, 0.1672], ["Si", 0.5, 0.8333, 0.1672], ["Si", 0.5, 0.3333, 0.1672], ["Si", 0.6667, 0.6667, 0.1672], ["Si", 0.8333, 0.0, 0.1672], ["Si", 0.6667, 0.1667, 0.1672], ["Si", 0.8333, 0.5, 0.1672], ["Si", 0.0, 0.8333, 0.1672], ["Si", 0.0, 0.3333, 0.1672], ["C", 1.0, 0.5, 0.181], ["C", 0.1667, 0.8333, 0.181], ["C", 0.0, 0.0, 0.181], ["C", 0.1667, 0.3333, 0.181], ["C", 0.3333, 0.6667, 0.181], ["C", 0.3333, 0.1667, 0.181], ["C", 0.5, 0.5, 0.181], ["C", 0.6667, 0.8333, 0.181], ["C", 0.5, 1.0, 0.181], ["C", 0.6667, 0.3333, 0.181], ["C", 0.8333, 0.6667, 0.181], ["C", 0.8333, 0.1667, 0.181], ["Si", 1.0, 0.5, 0.2229], ["Si", 0.1667, 0.8333, 0.2229], ["Si", 0.0, 0.0, 0.2229], ["Si", 0.1667, 0.3333, 0.2229], ["Si", 0.3333, 0.6667, 0.2229], ["Si", 0.3333, 0.1667, 0.2229], ["Si", 0.5, 0.5, 0.2229], ["Si", 0.6667, 0.8333, 0.2229], ["Si", 0.5, 1.0, 0.2229], ["Si", 0.6667, 0.3333, 0.2229], ["Si", 0.8333, 0.6667, 0.2229], ["Si", 0.8333, 0.1667, 0.2229], ["C", 0.1667, 0.6667, 0.2369], ["C", 0.3333, 0.0, 0.2369], ["C", 0.1667, 0.1667, 0.2369], ["C", 0.3333, 0.5, 0.2369], ["C", 0.5, 0.8333, 0.2369], ["C", 0.5, 0.3333, 0.2369], ["C", 0.6667, 0.6667, 0.2369], ["C", 0.8333, 0.0, 0.2369], ["C", 0.6667, 0.1667, 0.2369], ["C", 0.8333, 0.5, 0.2369], ["C", 0.0, 0.8333, 0.2369], ["C", 0.0, 0.3333, 0.2369], ["H", 0.1667, 0.6667, 0.2606], ["H", 0.3333, 0.0, 0.2606], ["H", 0.1667, 0.1667, 0.2606], ["H", 0.3333, 0.5, 0.2606], ["H", 0.5, 0.8333, 0.2606], ["H", 0.5, 0.3333, 0.2606], ["H", 0.6667, 0.6667, 0.2606], ["H", 0.8333, 0.0, 0.2606], ["H", 0.6667, 0.1667, 0.2606], ["H", 0.8333, 0.5, 0.2606], ["H", 0.0, 0.8333, 0.2606], ["H", 0.0, 0.3333, 0.2606], ["Sc", 0.478, 0.3755, 0.7365], ["O", 0.5041, 0.0167, 0.6406], ["O", 0.0929, 0.3144, 0.9108], ["Ga", 0.0725, 0.9067, 0.8931], ["O", 0.7118, 0.8655, 0.85], ["Sc", 0.7875, 0.752, 0.8608], ["O", 0.6705, 0.3449, 0.6428], ["O", 0.244, 0.9088, 0.893], ["Ga", 0.9685, 0.159, 0.8872], ["O", 0.3235, 0.7906, 0.7626], ["O", 0.506, 0.487, 0.9628], ["O", 0.3272, 0.1446, 0.8509], ["Ga", 0.5176, 0.7091, 0.9324], ["O", 0.4848, 0.8477, 0.9133], ["Ga", 0.1479, 0.4722, 0.709], ["O", 0.0038, 0.5048, 0.9633], ["Ga", 0.1374, 0.0842, 0.8382], ["O", 0.1726, 0.1276, 0.7997], ["Sc", 0.8014, 0.3529, 0.8746], ["O", 0.0, 0.0231, 0.9079], ["Sc", 0.1356, 0.2789, 0.7742], ["O", 0.4389, 0.7251, 0.8108], ["O", 0.788, 0.1471, 0.8878], ["O", 0.3514, 0.6811, 0.6433], ["O", 0.1553, 0.8281, 0.6434], ["O", 0.3419, 0.6748, 0.9627], ["O", 0.474, 0.1808, 0.7457], ["Sc", 0.0054, 0.664, 0.6721], ["O", 0.9457, 0.5295, 0.8511], ["O", 0.4878, 0.4965, 0.6435], ["O", 0.3158, 0.2567, 0.9107], ["O", 0.0099, 0.8489, 0.6926], ["O", 0.1667, 0.3221, 0.6432], ["Sc", 0.692, 0.1902, 0.9384], ["Ga", 0.6634, 0.5439, 0.7866], ["Ga", 0.6076, 0.1973, 0.7746], ["O", 0.0081, 0.9001, 0.8543], ["O", 0.6249, 0.0299, 0.7587], ["O", 0.6684, 0.8133, 0.9621], ["Ga", 0.3617, 0.5545, 0.8313], ["O", 0.8183, 0.4867, 0.6929], ["Sc", 0.4515, 0.9608, 0.7346], ["O", 0.4514, 0.4597, 0.8493], ["O", 0.3459, 0.9825, 0.6968], ["O", 0.4776, 0.3632, 0.6937], ["Sc", 0.0554, 0.0369, 0.7252], ["Sc", 0.2844, 0.3927, 0.8847], ["O", 0.424, 0.0625, 0.7955], ["Ga", 0.2961, 0.1043, 0.7725], ["Sc", 0.6553, 0.5021, 0.671], ["Sc", 0.9946, 0.1659, 0.6687], ["O", 0.5061, 0.5471, 0.7693], ["O", 0.1576, 0.9459, 0.7505], ["Ga", 0.4252, 0.0818, 0.8761], ["Ga", 0.4896, 0.3144, 0.8362], ["O", 0.8377, 0.67, 0.6443], ["O", 0.797, 0.2949, 0.7585], ["Ga", 0.5108, 0.994, 0.6783], ["Sc", 0.4809, 0.3157, 0.9388], ["O", 0.0967, 0.2149, 0.8565], ["Ga", 0.8305, 0.8414, 0.6724], ["Sc", 0.8622, 0.4761, 0.7379], ["O", 0.3184, 0.1692, 0.9642], ["Sc", 0.1345, 0.7516, 0.7478], ["Sc", 0.2079, 0.0034, 0.6705], ["Sc", 0.1758, 0.501, 0.9373], ["O", 0.7944, 0.6471, 0.8178], ["O", 0.4955, 0.8438, 0.7021], ["Sc", 0.3577, 0.6089, 0.7715], ["O", 0.6019, 0.2767, 0.862], ["O", 0.3673, 0.542, 0.9162], ["O", 0.9857, 0.9821, 0.9628], ["O", 0.8415, 0.6639, 0.9619], ["O", 0.3261, 0.1763, 0.6431], ["O", 0.5826, 0.3492, 0.8002], ["Ga", 0.323, 0.3402, 0.6691], ["O", 0.6997, 0.4982, 0.7491], ["O", 0.3144, 0.4951, 0.6921], ["O", 0.1687, 0.1638, 0.6903], ["O", 0.2567, 0.5595, 0.8629], ["O", 0.496, 0.1265, 0.915], ["O", 0.6718, 0.6808, 0.6895], ["O", 0.6737, 0.8348, 0.6446], ["O", 0.9252, 0.7383, 0.9092], ["O", 0.0867, 0.6164, 0.7123], ["O", 0.1016, 0.6106, 0.9112], ["O", 0.9691, 0.3098, 0.6986], ["Sc", 0.6185, 0.9292, 0.8782], ["O", 0.8719, 0.0044, 0.6986], ["Ga", 0.9355, 0.5875, 0.9331], ["Sc", 0.8006, 0.125, 0.7308], ["O", 0.6457, 0.314, 0.9648], ["O", 0.9808, 0.6142, 0.7748], ["O", 0.5156, 0.0136, 0.9644], ["O", 0.7947, 0.4074, 0.9152], ["O", 0.9874, 0.4997, 0.6444], ["Sc", 0.1446, 0.1738, 0.9399], ["Ga", 0.8332, 0.8162, 0.9383], ["Ga", 0.9703, 0.6387, 0.8156], ["O", 0.1845, 0.8397, 0.9624], ["O", 0.471, 0.9564, 0.8549], ["O", 0.2664, 0.2409, 0.7491], ["O", 0.2416, 0.4472, 0.8018], ["O", 0.1657, 0.338, 0.9654], ["O", 0.6923, 0.7668, 0.9071], ["Sc", 0.4879, 0.6883, 0.674], ["O", 0.18, 0.4611, 0.7484], ["O", 0.1663, 0.7619, 0.8264], ["Sc", 0.806, 0.3127, 0.6698], ["O", 0.843, 0.1781, 0.6424], ["Sc", 0.3541, 0.9068, 0.9346], ["Sc", 0.3761, 0.873, 0.8136], ["Sc", 0.1571, 0.6685, 0.8691], ["O", 0.671, 0.1444, 0.6973], ["O", 0.8289, 0.169, 0.9634], ["O", 0.9897, 0.9938, 0.6436], ["O", 0.9661, 0.1223, 0.7519]]}, "definitions": "The barrier for holes is the channel's valence edge less the insulator's, and that for electrons is the insulator's conduction edge less the channel's. By our own rule, the glass's valence edge passes over one filled level for every 20 anions, which in oxides usually puts it 0.2 to 0.7 eV under the highest, and with nitrogen can put it further. Its conduction edge passes over up to as many empty levels that are spread over fewer than ten atoms.", "run_times": ["r²SCAN and HSE06 on the channel's crystal (8 atoms): 8 s on 16 vCPUs (Intel Xeon).", "melt, quench and vibrations of the glass with PET-MAD, 6 runs (115 atoms): 1,354 to 2,599 s each on 4 vCPUs (AMD EPYC, Intel Xeon).", "r²SCAN relaxation of the glass in the DFT code, 6 runs (115 atoms): 100 to 635 s each on 16 vCPUs (AMD EPYC, Intel Xeon).", "levels of the glass in the DFT code, once with HSE06 and twice with dielectric-dependent PBE0, 6 runs (115 atoms): 388 to 642 s each on 16 vCPUs (AMD EPYC).", "melt and quench of the insulator on the channel with PET-MAD, 10 runs (285 atoms): 927 to 1,971 s each on 16 vCPUs (AMD EPYC, Intel Xeon).", "r²SCAN relaxation of the stack in the DFT code, 10 runs (381 atoms): 204 to 330 s each on 16 vCPUs (AMD EPYC, Intel Xeon)."]}